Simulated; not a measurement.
{"series": "A free film of a compound in the phase monoclinic (P2₁/c) with (-101) faces, 8 layers of cations thick, at +1.5% biaxial strain, bare", "what_changes": "the compound", "about": "These values are gathered from the members' own records, and the series may have further members that aren't given here. A pair of members is compared in the methods that have both. The methods disagree on it if two put it in opposite orders, each by more than any stated margin, and it's otherwise too close to tell if one is within that margin. Signs are counted likewise. A percentage is null where the mean size is within the margin. Agreement between methods doesn't show that they're right.", "quantities": [{"quantity": "the mean surface energy of its two faces, in J/m²", "methods_and_checks": ["Single points, in VASP unless another code is named, on r²SCAN+rVV10 structures that the learned potential PET-MAD searched, at 0 K with static nuclei. One-shot HSE06 is HSE06's energy and levels on r²SCAN+rVV10's orbitals, without self-consistency. r²SCAN+rVV10's bare surface energies, as means over Wulff shapes, against 17 measured on oxides, nearly all by calorimetry on powders: 28% off on average (our mark is 25%), and 7 are too large in size; the changes between them are 79% off (mark 50%), and 37 of 49 go the right way. This missed our marks. The measurements disagree too: monoclinic ZrO2 has 3.45 J/m² by its heat of solution (Radha et al., 2009), and 1.93 by that of adsorbing water (Drazin and Castro, 2015). r²SCAN+rVV10's shifts of the outer atoms, against 18 from diffraction on TiO2, Al2O3, MgO and ZnO: 64% off on average (our mark is 40%), and 12 are too large in size; 16 of 18 have the right sign. This missed our marks. A search with twice the effort, from another seed, found a lower form, by over 0.02 J/m², in 0 of 40 bare films that keep their phase. The largest gain was 0.00 J/m², or 0% of their mean surface energy. The records give the forms so found, but a film with no such start may have missed as much."], "members": [{"member": "HfO2", "r²SCAN+rVV10": 1.757, "r²SCAN": 1.555, "PBEsol": 1.415, "LDA": 1.573, "one-shot HSE06": 1.425, "HSE06": 1.42}, {"member": "ZrO2", "r²SCAN+rVV10": 1.572, "r²SCAN": 1.386, "PBEsol": 1.262, "LDA": 1.424, "one-shot HSE06": 1.286, "HSE06": 1.286}, {"member": "Hf0.5Zr0.5O2", "r²SCAN+rVV10": 1.651, "r²SCAN": 1.457, "PBEsol": 1.328, "LDA": 1.487, "one-shot HSE06": 1.343, "HSE06": 1.339}], "agreement": {"margin": 0.02, "all methods": {"on_each_member's_sign": {"agree": 3, "disagree": 0}, "on_each_pair's_order": {"agree": 3, "disagree": 0}}, "r²SCAN against r²SCAN+rVV10": {"on_each_member's_sign": {"agree": 3, "disagree": 0}, "on_each_pair's_order": {"agree": 3, "disagree": 0}, "mean_difference": -0.194, "mean_absolute_difference_as_percent_of_the_mean_size": 11.7, "mean_absolute_difference_in_changes_between_members_as_percent_of_their_mean_size": 8.6}, "PBEsol against r²SCAN+rVV10": {"on_each_member's_sign": {"agree": 3, "disagree": 0}, "on_each_pair's_order": {"agree": 3, "disagree": 0}, "mean_difference": -0.325, "mean_absolute_difference_as_percent_of_the_mean_size": 19.6, "mean_absolute_difference_in_changes_between_members_as_percent_of_their_mean_size": 17.3}, "LDA against r²SCAN+rVV10": {"on_each_member's_sign": {"agree": 3, "disagree": 0}, "on_each_pair's_order": {"agree": 3, "disagree": 0}, "mean_difference": -0.165, "mean_absolute_difference_as_percent_of_the_mean_size": 10.0, "mean_absolute_difference_in_changes_between_members_as_percent_of_their_mean_size": 19.5}, "one-shot HSE06 against r²SCAN+rVV10": {"on_each_member's_sign": {"agree": 3, "disagree": 0}, "on_each_pair's_order": {"agree": 3, "disagree": 0}, "mean_difference": -0.309, "mean_absolute_difference_as_percent_of_the_mean_size": 18.6, "mean_absolute_difference_in_changes_between_members_as_percent_of_their_mean_size": 24.9}, "HSE06 against r²SCAN+rVV10": {"on_each_member's_sign": {"agree": 3, "disagree": 0}, "on_each_pair's_order": {"agree": 3, "disagree": 0}, "mean_difference": -0.312, "mean_absolute_difference_as_percent_of_the_mean_size": 18.8, "mean_absolute_difference_in_changes_between_members_as_percent_of_their_mean_size": 27.6}}}, {"quantity": "the film's energy over the compound's usual crystal, in meV per cation", "methods_and_checks": ["Single points, in VASP unless another code is named, on r²SCAN+rVV10 structures that the learned potential PET-MAD searched, at 0 K with static nuclei. One-shot HSE06 is HSE06's energy and levels on r²SCAN+rVV10's orbitals, without self-consistency. r²SCAN+rVV10's bare surface energies, as means over Wulff shapes, against 17 measured on oxides, nearly all by calorimetry on powders: 28% off on average (our mark is 25%), and 7 are too large in size; the changes between them are 79% off (mark 50%), and 37 of 49 go the right way. This missed our marks. The measurements disagree too: monoclinic ZrO2 has 3.45 J/m² by its heat of solution (Radha et al., 2009), and 1.93 by that of adsorbing water (Drazin and Castro, 2015). r²SCAN+rVV10's shifts of the outer atoms, against 18 from diffraction on TiO2, Al2O3, MgO and ZnO: 64% off on average (our mark is 40%), and 12 are too large in size; 16 of 18 have the right sign. This missed our marks. A search with twice the effort, from another seed, found a lower form, by over 0.02 J/m², in 0 of 40 bare films that keep their phase. The largest gain was 0.00 J/m², or 0% of their mean surface energy. The records give the forms so found, but a film with no such start may have missed as much."], "members": [{"member": "HfO2", "r²SCAN+rVV10": 508.8, "r²SCAN": 449.1, "PBEsol": 414.7, "LDA": 477.0, "one-shot HSE06": 418.3, "HSE06": 417.4}, {"member": "ZrO2", "r²SCAN+rVV10": 464.3, "r²SCAN": 409.1, "PBEsol": 384.5, "LDA": 446.3, "one-shot HSE06": 391.6, "HSE06": 391.5}, {"member": "Hf0.5Zr0.5O2", "r²SCAN+rVV10": 483.2, "r²SCAN": 425.6, "PBEsol": 397.0, "LDA": 458.6, "one-shot HSE06": 401.9, "HSE06": 401.0}], "agreement": {"margin": 3.0, "all methods": {"on_each_member's_sign": {"agree": 3, "disagree": 0}, "on_each_pair's_order": {"agree": 3, "disagree": 0}}, "r²SCAN against r²SCAN+rVV10": {"on_each_member's_sign": {"agree": 3, "disagree": 0}, "on_each_pair's_order": {"agree": 3, "disagree": 0}, "mean_difference": -57.5, "mean_absolute_difference_as_percent_of_the_mean_size": 11.8, "mean_absolute_difference_in_changes_between_members_as_percent_of_their_mean_size": 10.1}, "PBEsol against r²SCAN+rVV10": {"on_each_member's_sign": {"agree": 3, "disagree": 0}, "on_each_pair's_order": {"agree": 3, "disagree": 0}, "mean_difference": -86.7, "mean_absolute_difference_as_percent_of_the_mean_size": 17.9, "mean_absolute_difference_in_changes_between_members_as_percent_of_their_mean_size": 32.1}, "LDA against r²SCAN+rVV10": {"on_each_member's_sign": {"agree": 3, "disagree": 0}, "on_each_pair's_order": {"agree": 3, "disagree": 0}, "mean_difference": -24.8, "mean_absolute_difference_as_percent_of_the_mean_size": 5.1, "mean_absolute_difference_in_changes_between_members_as_percent_of_their_mean_size": 31.0}, "one-shot HSE06 against r²SCAN+rVV10": {"on_each_member's_sign": {"agree": 3, "disagree": 0}, "on_each_pair's_order": {"agree": 3, "disagree": 0}, "mean_difference": -81.5, "mean_absolute_difference_as_percent_of_the_mean_size": 16.8, "mean_absolute_difference_in_changes_between_members_as_percent_of_their_mean_size": 40.0}, "HSE06 against r²SCAN+rVV10": {"on_each_member's_sign": {"agree": 3, "disagree": 0}, "on_each_pair's_order": {"agree": 3, "disagree": 0}, "mean_difference": -82.1, "mean_absolute_difference_as_percent_of_the_mean_size": 16.9, "mean_absolute_difference_in_changes_between_members_as_percent_of_their_mean_size": 41.8}}}, {"quantity": "the film's gap, in eV", "methods_and_checks": ["Single points, in VASP unless another code is named, on r²SCAN+rVV10 structures that the learned potential PET-MAD searched, at 0 K with static nuclei. One-shot HSE06 is HSE06's energy and levels on r²SCAN+rVV10's orbitals, without self-consistency. The crystals' ionisation energies in HSE06, one-shot or self-consistent, against 9 from photoemission on oxides and GaN: 7% off on average (our mark is 10%), and 3 are too large in size; the changes between them are 71% off (mark 50%), and 24 of 27 go the right way. This missed our marks. A search with twice the effort, from another seed, found a lower form, by over 0.02 J/m², in 0 of 40 bare films that keep their phase. The largest gain was 0.00 J/m², or 0% of their mean surface energy. The records give the forms so found, but a film with no such start may have missed as much. One-shot gaps are wider than self-consistent ones by 10% in TiO2, 32% in CeO2, and within 5% of them in our other compounds that had both."], "members": [{"member": "HfO2", "r²SCAN+rVV10": 4.76, "one-shot HSE06": 5.98, "HSE06": 5.82}, {"member": "ZrO2", "r²SCAN+rVV10": 4.38, "one-shot HSE06": 5.59, "HSE06": 5.48}, {"member": "Hf0.5Zr0.5O2", "r²SCAN+rVV10": 4.57, "one-shot HSE06": 5.79, "HSE06": 5.68}], "agreement": {"margin": 0.05, "all methods": {"on_each_member's_sign": {"agree": 3, "disagree": 0}, "on_each_pair's_order": {"agree": 3, "disagree": 0}}, "one-shot HSE06 against r²SCAN+rVV10": {"on_each_member's_sign": {"agree": 3, "disagree": 0}, "on_each_pair's_order": {"agree": 3, "disagree": 0}, "mean_difference": 1.22, "mean_absolute_difference_as_percent_of_the_mean_size": 26.6, "mean_absolute_difference_in_changes_between_members_as_percent_of_their_mean_size": 2.6}, "HSE06 against r²SCAN+rVV10": {"on_each_member's_sign": {"agree": 3, "disagree": 0}, "on_each_pair's_order": {"agree": 3, "disagree": 0}, "mean_difference": 1.09, "mean_absolute_difference_as_percent_of_the_mean_size": 23.9, "mean_absolute_difference_in_changes_between_members_as_percent_of_their_mean_size": 13.2}}}, {"quantity": "the crystal's ionisation energy through the film's faces, as their mean, in eV", "methods_and_checks": ["Single points, in VASP unless another code is named, on r²SCAN+rVV10 structures that the learned potential PET-MAD searched, at 0 K with static nuclei. One-shot HSE06 is HSE06's energy and levels on r²SCAN+rVV10's orbitals, without self-consistency. The crystals' ionisation energies in HSE06, one-shot or self-consistent, against 9 from photoemission on oxides and GaN: 7% off on average (our mark is 10%), and 3 are too large in size; the changes between them are 71% off (mark 50%), and 24 of 27 go the right way. This missed our marks. A search with twice the effort, from another seed, found a lower form, by over 0.02 J/m², in 0 of 40 bare films that keep their phase. The largest gain was 0.00 J/m², or 0% of their mean surface energy. The records give the forms so found, but a film with no such start may have missed as much. One-shot gaps are wider than self-consistent ones by 10% in TiO2, 32% in CeO2, and within 5% of them in our other compounds that had both."], "members": [{"member": "HfO2", "r²SCAN+rVV10": 6.64, "one-shot HSE06": 7.37, "HSE06": 7.3}, {"member": "ZrO2", "r²SCAN+rVV10": 6.61, "one-shot HSE06": 7.34, "HSE06": 7.26}, {"member": "Hf0.5Zr0.5O2", "r²SCAN+rVV10": 6.6, "one-shot HSE06": 7.34, "HSE06": 7.27}], "agreement": {"margin": 0.05, "all methods": {"on_each_member's_sign": {"agree": 3, "disagree": 0}, "on_each_pair's_order": {"agree": 0, "disagree": 0, "too_close_to_tell": 3}}, "one-shot HSE06 against r²SCAN+rVV10": {"on_each_member's_sign": {"agree": 3, "disagree": 0}, "on_each_pair's_order": {"agree": 0, "disagree": 0, "too_close_to_tell": 3}, "mean_difference": 0.733, "mean_absolute_difference_as_percent_of_the_mean_size": 11.1, "mean_absolute_difference_in_changes_between_members_as_percent_of_their_mean_size": null}, "HSE06 against r²SCAN+rVV10": {"on_each_member's_sign": {"agree": 3, "disagree": 0}, "on_each_pair's_order": {"agree": 0, "disagree": 0, "too_close_to_tell": 3}, "mean_difference": 0.66, "mean_absolute_difference_as_percent_of_the_mean_size": 10.0, "mean_absolute_difference_in_changes_between_members_as_percent_of_their_mean_size": null}}}, {"quantity": "the mean surface stress, in N/m", "methods_and_checks": ["Single points, in VASP unless another code is named, on r²SCAN+rVV10 structures that the learned potential PET-MAD searched, at 0 K with static nuclei. One-shot HSE06 is HSE06's energy and levels on r²SCAN+rVV10's orbitals, without self-consistency. It hasn't been checked against measurements. A search with twice the effort, from another seed, found a lower form, by over 0.02 J/m², in 0 of 40 bare films that keep their phase. The largest gain was 0.00 J/m², or 0% of their mean surface energy. The records give the forms so found, but a film with no such start may have missed as much."], "members": [{"member": "HfO2", "r²SCAN+rVV10": -1.42}, {"member": "ZrO2", "r²SCAN+rVV10": -1.39}, {"member": "Hf0.5Zr0.5O2", "r²SCAN+rVV10": -1.34}]}]}